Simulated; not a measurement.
{"formula": "Pd2Si", "space_group": "P-62m", "property": "lattice thermal conductivity", "of": {"temperature_K": 600}, "method": {"name": "the phonons' Boltzmann equation with three-phonon, four-phonon and isotope scattering but none by electrons, and wave-like tunnelling between branches, on forces from r²SCAN", "program": "The DFT code, phono3py 4.13 and FourPhonon 1.3, with our own scripts for the force constants", "known_error": "In our tests near 300 K, some in PBEsol, crystals that were too anharmonic for this method or had imaginary modes came out at 0.3 to 4 times the measured value."}, "notes": ["In r²SCAN the crystal has no gap, or one of under 0.1 eV. Heat that electrons carry, which is most of a good metal's, is left out, and so is their scattering of phonons. In our test, InAs, InSb and black phosphorus, whose calculated gaps are under 0.1 eV, came within 13% of their measured conductivities. Cu, TiC and θ-TaN came within 15% of the lattice's part in published calculations that have that scattering, but W was 4 times as high. Al was about 2 to 3.5 times as high as published even without it.", "The supercells' electrons are smeared by 0.2 eV, which weakens any anomaly that comes from the Fermi surface.", "Wavevectors q are in the reciprocal axes of the conventional cell."], "caution": "Some of these results are doubtful; see the notes after them.", "structure": {"cell": {"a": 6.464, "c": 3.509}, "sites": [["Pd", "3f", 0.3937, 0, 0], ["Pd", "3g", 0.7354, 0, 0.5], ["Si", "1a", 0, 0, 0], ["Si", "2d", "1/3", "2/3", 0.5]], "relaxed_in": "r²SCAN", "starting_structure": "a measured one from the Crystallography Open Database"}, "values": {"conductivity_W_per_m_K": null}, "ground_state": {"method": "r²SCAN", "program": "dft", "energy_above_hull_meV_per_atom": 0, "magnetic_order": "none"}, "notes_on_the_results": {"notes": ["The conductivity isn't settled, since at 600 K the calculated widths of its phonons are on average 20.9% of their frequencies, counting none as over 100%, and we trust this perturbation theory only up to 8%. Without four-phonon scattering, whose calculated rates are unsure once they are so high, the mean width would be 13.3%. The fitted force constants give no imaginary phonon.", "The solution itself came to 0.71 W/(m K), as a mean over directions. That and the figures below may be far off, and count as no values. In our tests, crystals that were too anharmonic mostly came out at 0.4 to 0.9 times their measured conductivities, but CuI at 4 times. The force constants were fitted to the forces in 100 randomly displaced supercells, without the long-range forces of Born charges, which need a gap.", "By direction, the solution came to 0.63 W/(m K) in the plane of a and b, and 0.87 along c.", "The heat capacity is 2.88 MJ/(m³ K). In displacements as large as classical thermal motion's, the cubic forces are 28% of the harmonic ones. The strongest bonds set that figure, which says little of a loosely held atom. Over all the modes, most of which carry little heat, the phonons' widths are on average 20.9% of their frequencies, and would be 13.3% without four-phonon scattering. Four-phonon collisions make 37% of the scattering of those that carry the heat.", "Half of the heat is carried by phonons below 64 cm⁻¹, and nine tenths below 197, in a spectrum that reaches 410 and whose widest gap runs from 244 to 302. Half is carried by free paths of over 0.84 nm, in modes that hold 2.4% of the heat capacity. Half is carried by phonons that are faster than 1.8 km/s, and half by those that live longer than 0.42 ps. These medians follow whichever modes still carry the heat, so more scattering can raise them.", "By frequency, in steps of 50 cm⁻¹ from zero, the shares of the heat are 44, 19, 18, 9, 1, 0 and 6%, with 3% above 350. By branch, counted from the lowest at each wavevector, the first 6 carry 21, 21, 8, 8, 1 and 6%, and the other 21 together 35%.", "These are the 8 modes with the largest shares of the heat on this mesh of 1,215 wavevectors, each with its number of equivalent wavevectors, its frequency, speed and lifetime, and their joint share: branch 2 at q = (1/9, 0, 0), ×6, 22 cm⁻¹, 3.2 km/s, 8.2 ps, 7.3%; branch 2 at q = (1/9, 0, 1/15), ×12, 24 cm⁻¹, 2.7 km/s, 3.5 ps, 3.9%; branch 1 at q = (1/9, 0, 1/15), ×12, 16 cm⁻¹, 1.9 km/s, 6.7 ps, 3.5%; branch 1 at q = (1/9, 0, 2/15), ×12, 29 cm⁻¹, 3.0 km/s, 3.0 ps, 3.2%; branch 1 at q = (0, 0, 1/15), ×2, 20 cm⁻¹, 3.2 km/s, 7.1 ps, 2.2%; branch 2 at q = (0, 0, 1/15), ×2, 20 cm⁻¹, 3.2 km/s, 7.1 ps, 2.2%; branch 1 at q = (1/9, 1/9, 1/15), ×12, 29 cm⁻¹, 3.2 km/s, 1.4 ps, 1.8%; branch 1 at q = (1/9, 0, 0), ×6, 13 cm⁻¹, 2.0 km/s, 4.6 ps, 1.6%. The modes nearest Γ also stand for the longer waves that the mesh misses, so their shares, and those of the lowest frequencies, depend on the mesh. The four-phonon rates are sampled at random, so the lifetime and share of a mode that is scattered mostly that way can be far off.", "It would be 44% higher without four-phonon scattering, the same with one isotope of each element, and the same by relaxation times, which treat every collision as resisting the flow. Tunnelling between modes gives 53% of it, or 0.38 W/(m K), which is left out of the shares of the heat above. Tunnelling isn't calculated again for any figure in grains, with one isotope or without four-phonon scattering. Our own correction for the longest sound waves, which phono3py's mesh samples poorly, gives 5% of the conductivity. In grains of 100 nm, whose walls scatter every phonon, it is 0.69 W/(m K), or 97% as much.", "At 600 K its phonons are strongly damped. Heat then also shifts their frequencies, which is left out, and can change the value by a third or more.", "A separate calculation of its harmonic spectrum, by frozen waves, found no imaginary mode at its own wavevectors."]}, "run_times": {"this_property": ["Drawing of randomly displaced supercells: 1 s on 4 vCPUs (Intel Xeon).", "r²SCAN single point, 104 runs: from 12 s (27 atoms, 48 k-points) to 2.1 min (45 atoms, 72 k-points) on 16 vCPUs, summing to 59 min.", "phono3py and FourPhonon, phonon Boltzmann transport with three-phonon scattering and randomly sampled four-phonon processes, after a fit of force constants to given forces (9 atoms, 1,215 three-phonon q-points): 2.8 min on 16 vCPUs (Intel Xeon).", "Together these used 16 vCPU-hours."]}}